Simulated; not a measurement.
{"property": "core-level binding energies and their shifts (XPS)", "surface": "bare amorphous InGaZnO₄", "species": "MoF6 (molybdenum hexafluoride), adsorbed whole. Its Mo is bonded to 1 O of the surface; 1 of its F is bonded to 1 Ga of the surface; 1 of its F is bonded to 1 Zn of the surface. Within the slab 1 Ga–O bond opened.", "structure_from": "r²SCAN+rVV10 in our DFT code relaxed it, after a search with a learned potential. It's the lowest structure found in which the adsorbate stays whole, and its reactions, which may lead lower, weren't searched for. In that functional it lies at -2.74 eV from the clean slab and the free adsorbate.", "series": ["Core levels after adsorption of compounds of Mo on bare amorphous InGaZnO₄, changing the ligands", "Core levels after adsorption of the compounds MF6 on bare amorphous InGaZnO₄, changing the central atom M"], "slab": "The slab was cut from a glass that the learned potential PET-MAD-S 1.6 quenched from the melt, and that r²SCAN+rVV10 relaxed to zero stress. Its lower part is held, and carries three split water molecules. That potential placed the water, and annealed the slab, and r²SCAN+rVV10 then chose among several forms. Here its cell has 51 O, 12 Zn, 12 In, 12 Ga, 6 H, Mo and 6 F in all, on 1.16 nm², which makes 0.86 of the added species per nm². This is one patch of 1.2 nm² of one glass, whose sites differ from each other and from other patches'.", "definition": "A binding energy is the energy that takes one electron out of that atom's core shell, with the other electrons relaxed and the nuclei held, as in the main line of an X-ray photoelectron spectrum (XPS). It counts from the clean face's vacuum level, with the substrate's own lines held where they are on the clean face, as spectra are aligned in practice. A measured spectrum counts from the sample's Fermi level, and so lies several eV lower, so it's the distances between the lines here, the substrate's included, that compare with one. A shift is this line less the other, so that a positive one is a higher binding energy. Its initial-state part is the change in the depth of the shell's Kohn–Sham level without a hole, and its final-state part is the rest, which is negative where the hole is better screened. Satellites, multiplets and vibrations are left out.", "method": "Plane-wave PAW DFT in VASP 6.6.1, in r²SCAN, HSE06 and PBEsol, all on that one structure, with a cutoff of 450 eV, real-space projectors, Gaussian smearing of 0.05 eV, the Γ point, and the Coulomb kernel cut off across the vacuum. The PAW files are O, Zn, In_d, Ga_d, H, Mo_sv and F. Each energy is the difference of two self-consistent total energies, with and without the hole (ΔSCF). The hole is spherical and has no spin, and the rest of the core is frozen. The runs have no spin. The electron leaves the slab. Our own classical correction turns the thin slab, with a hole in every cell, into a thick solid with one hole. It treats the hole as a charge in a layered dielectric (after Komsa and Pasquarello, Phys. Rev. Lett. 110, 095505, 2013), whose permittivity is the slab's own answer to a field in r²SCAN. With a hole the bands' fillings are held, with few or no empty bands, so VASP's warnings of too few bands and of their order are expected. The energy is minimised until a step gains under 3 meV, or for at most 16 steps (twice, if those still gain over 30), in PBEsol from the ground state's orbitals, and then in each other functional from the last one's. That aims at the state which grows out of the ground state, though where the hole pulls an empty level down, electrons can drift into it. Charges are Bader's, from critic2, and count the hole's own. They're only a rough guide to a shift, since a hole makes its atom's basin swell, and the border between two atoms of one element moves easily. So a species' gain of Bader electrons overstates what the hole draws from the slab, most of all where its atom is bonded to the surface. A bond here is a distance within about 0.4 Å of the sum of two covalent radii.", "scale": "", "known_errors": "Our lab check was on OH, water and small molecules on oxides, half of them on TiO₂. r²SCAN missed 14 measured shifts between two lines of one element in one sample by 0.30 eV on average, or 11% of their mean size (HSE06 by 0.31 eV and PBEsol by 0.29 eV), and by 1.1 at most, and had the right sign in 14 of the 14 of 0.2 eV or more. It missed 4 distances between lines of unlike elements by 0.34 eV on average, or 0.16% (HSE06 by 0.26 eV and PBEsol by 0.53 eV), and by 0.5 at most. That met our own marks. It had no case like this one, with such a species on this sort of substrate, so these values' errors may be larger. A transition metal's own line in a compound is less sure: r²SCAN missed 6 measured shifts of Ti, Cr, Fe and Co between gases by 0.45 eV on average, or 18% (HSE06 by 0.30 eV). The scale of Mo, Zn, Ga and In is set in a metallic crystal, and carries over to other materials less well. On such scales r²SCAN's binding energies of gases were off from measurements by -0.1 to +0.1 eV for Sn, -1.2 to -0.3 eV for Ti, -1.1 to -0.3 eV for Cr, +0.3 to +0.4 eV for Fe and +0.2 to +0.9 eV for Co (at most 0.3%), and no other element was tested. A distance between such a line and another element's has that error too, and shifts between like compounds should be surer. On the molecules by which we chose the PAW files, r²SCAN's shifts differed on average from those of all-electron PySCF, whose whole core relaxes, by 0.17 eV for Mo (3%; 4 molecules; 0.04 eV in the final-state part alone), 0.03 eV for F (3%; 8 molecules; 0.01 eV in the final-state part alone), 0.14 eV for Zn (6%; 3 molecules; 0.29 eV in the final-state part alone), 0.03 eV for O (2%; 8 molecules; 0.05 eV in the final-state part alone), 0.04 eV for Ga (2%; 4 molecules; 0.29 eV in the final-state part alone) and 0.04 eV for In (2%; 3 molecules; 0.08 eV in the final-state part alone). In tests on a few insulators and semiconductors, a line moved by 0.03 eV on average and 0.16 at most with the holes twice as far apart, at the same coverage (21 holes, in PBEsol); by 0.03 eV on average and 0.10 at most with a thicker slab (9 holes, in PBEsol); by 0.01 eV on average and 0.08 at most with a finer k-mesh (15 holes, in PBEsol); by 0.03 eV on average and 0.13 at most with a cutoff of 600 eV and exact projectors (9 holes, in r²SCAN). Between our thin slabs of one compound, the distance of the substrate's own lines from each other varies by up to about 0.4 eV (0.7 in SrTiO₃). No shift of a surface species from a free molecule was checked against measurements, and such a one also has the error of the face's vacuum level. The lines are for this coverage, and include the field of the species in the other cells. In three PBEsol tests outside metals, a quarter of the coverage moved a line by 0.14 to 0.37 eV, or 14 to 27% of the species' change to the vacuum level. A line also depends on its structure: bonds 0.02 Å shorter moved one molecule's Hf 4f by 0.22 eV.", "doubts_on_the_structure": ["It counts as whole, but has 1 Mo–F bond stretched by over 18%, and so has gone part of the way to a reaction."], "substrate": {"about": "Its own lines are of a hole on one atom near the clean slab's middle, which is only 5 Å under its outermost atoms, moved by their initial-state shifts to the mean of that element's atoms there.", "binding_energy_eV": {"In 3d5/2": {"r²SCAN": 450.38, "HSE06": 450.5, "PBEsol": 450.19}, "Ga 2p3/2": {"r²SCAN": 1123.01, "HSE06": 1123.15, "PBEsol": 1122.76}, "Zn 2p3/2": {"r²SCAN": 1027.16, "HSE06": 1027.3, "PBEsol": 1027.0}, "O 1s": {"r²SCAN": 536.04, "HSE06": 536.05, "PBEsol": 536.09}}, "standard_deviation_of_those_atoms'_levels_in_r²SCAN_eV": {"In": 0.25, "Ga": 0.2, "Zn": 0.23, "O": 0.27}, "electronic_permittivity_in_the_slab's_middle_in_r²SCAN": 4.1, "change_of_the_vacuum_level_from_the_clean_face's_in_r²SCAN_eV": 0.38}, "lines": [{"line": "Mo 3d5/2", "atom": "Mo1", "which_is": "Mo in MoF6, bonded to 6 F, and to O of the surface", "atoms_like_it_with_itself": 1, "bond_lengths_ang": {"F": [1.82, 1.83, 1.84, 1.97, 2.06, 2.29], "surface O": [1.77]}, "height_over_the_clean_face's_outermost_heavy_atom_ang": 1.1, "doubt": "Its energy was slow to settle, probably as electrons drifted into a level that the hole pulls down. So every functional's value may include some or all of that transfer, and a measured line may be split, or lie higher. The functionals differ by over 1 eV, which is far more than usual.", "binding_energy_eV": {"r²SCAN": 240.3, "HSE06": 241.58, "PBEsol": 239.75}, "shifts": [{"from": "free MoF6's Mo bonded to 6 F", "eV": {"r²SCAN": -3.38, "HSE06": -3.25, "PBEsol": -3.16}, "initial-state_part_in_r²SCAN_eV": -0.83, "final-state_part_in_r²SCAN_eV": -2.55}], "in_r²SCAN": {"bader_charge_without_and_with_the_hole_e": [3.07, 2.73], "species'_gain_of_bader_electrons_with_the_hole": 0.75, "correction_for_the_hole's_images_already_included_eV": 2.68}}, {"line": "F 1s", "atom": "F2", "which_is": "F in MoF6, bonded to Mo, and to Ga of the surface", "atoms_like_it_with_itself": 1, "bond_lengths_ang": {"Mo": [2.29], "surface Ga": [1.83]}, "height_over_the_clean_face's_outermost_heavy_atom_ang": 0.5, "binding_energy_eV": {"r²SCAN": 691.33, "HSE06": 691.36, "PBEsol": 691.22}, "shifts": [{"from": "free MoF6's F bonded to Mo", "eV": {"r²SCAN": -1.81, "HSE06": -1.85, "PBEsol": -1.87}, "initial-state_part_in_r²SCAN_eV": -1.04, "final-state_part_in_r²SCAN_eV": -0.77}], "in_r²SCAN": {"bader_charge_without_and_with_the_hole_e": [-0.71, 0.0], "species'_gain_of_bader_electrons_with_the_hole": 0.21, "correction_for_the_hole's_images_already_included_eV": 2.87}}, {"line": "F 1s", "atom": "F3", "which_is": "F in MoF6, bonded to Mo, and to Zn of the surface", "atoms_like_it_with_itself": 1, "bond_lengths_ang": {"Mo": [1.97], "surface Zn": [2.18]}, "height_over_the_clean_face's_outermost_heavy_atom_ang": 0.5, "binding_energy_eV": {"r²SCAN": 690.89, "HSE06": 690.96, "PBEsol": 690.78}, "shifts": [{"from": "free MoF6's F bonded to Mo", "eV": {"r²SCAN": -2.26, "HSE06": -2.25, "PBEsol": -2.32}, "initial-state_part_in_r²SCAN_eV": -1.12, "final-state_part_in_r²SCAN_eV": -1.14}], "in_r²SCAN": {"bader_charge_without_and_with_the_hole_e": [-0.65, 0.01], "species'_gain_of_bader_electrons_with_the_hole": 0.22, "correction_for_the_hole's_images_already_included_eV": 2.9}}, {"line": "F 1s", "atom": "F4", "which_is": "F in MoF6, bonded to Mo", "atoms_like_it_with_itself": 4, "bond_lengths_ang": {"Mo": [1.84]}, "height_over_the_clean_face's_outermost_heavy_atom_ang": 1.9, "doubt": "Its energy was slow to settle, probably as electrons drifted into a level that the hole pulls down. So every functional's value may include some or all of that transfer, and a measured line may be split, or lie higher. ", "binding_energy_eV": {"r²SCAN": 691.05, "HSE06": 691.22, "PBEsol": 690.96}, "shifts": [{"from": "free MoF6's F bonded to Mo", "eV": {"r²SCAN": -2.1, "HSE06": -1.99, "PBEsol": -2.13}, "initial-state_part_in_r²SCAN_eV": -0.61, "final-state_part_in_r²SCAN_eV": -1.49}], "in_r²SCAN": {"bader_charge_without_and_with_the_hole_e": [-0.55, 0.06], "species'_gain_of_bader_electrons_with_the_hole": 0.4, "range_of_the_like_atoms'_initial-state_shifts_from_this_one_eV": [-0.24, 0.12], "correction_for_the_hole's_images_already_included_eV": 2.96}}, {"line": "Zn 2p3/2", "atom": "Zn5", "which_is": "surface Zn bonded to 3 O, and to F of the species", "atoms_like_it_with_itself": 1, "bond_lengths_ang": {"O": [1.9, 1.95, 2.07], "species F": [2.18]}, "height_over_the_clean_face's_outermost_heavy_atom_ang": -1.5, "binding_energy_eV": {"r²SCAN": 1027.58, "HSE06": 1027.75, "PBEsol": 1027.38}, "shifts": [{"from": "the substrate's own line", "eV": {"r²SCAN": 0.43, "HSE06": 0.45, "PBEsol": 0.39}, "initial-state_part_in_r²SCAN_eV": 0.04, "final-state_part_in_r²SCAN_eV": 0.39}], "in_r²SCAN": {"bader_charge_without_and_with_the_hole_e": [1.38, 1.98], "correction_for_the_hole's_images_already_included_eV": 2.63}}, {"line": "O 1s", "atom": "O6", "which_is": "surface O bonded to Ga, and to Mo of the species", "atoms_like_it_with_itself": 1, "bond_lengths_ang": {"Ga": [1.88], "species Mo": [1.77]}, "height_over_the_clean_face's_outermost_heavy_atom_ang": -0.2, "rerun": "So r²SCAN and HSE06 were run again from r²SCAN's own ground state, which stops sooner, with less of that transfer, and those are the values here. Where a transfer is real, the first value may be the better one. PBEsol's correction for the images takes the new dipole too. At first r²SCAN gave 537.94 eV.", "doubt": "Its energy was slow to settle, probably as electrons drifted into a level that the hole pulls down. So every functional's value may include some or all of that transfer, and a measured line may be split, or lie higher. ", "binding_energy_eV": {"r²SCAN": 538.1, "HSE06": 538.29, "PBEsol": 538.0}, "shifts": [{"from": "the substrate's own line", "eV": {"r²SCAN": 2.06, "HSE06": 2.24, "PBEsol": 1.91}, "initial-state_part_in_r²SCAN_eV": 1.97, "final-state_part_in_r²SCAN_eV": 0.09}], "in_r²SCAN": {"bader_charge_without_and_with_the_hole_e": [-0.94, -0.63], "correction_for_the_hole's_images_already_included_eV": 2.89}}, {"line": "Ga 2p3/2", "atom": "Ga7", "which_is": "surface Ga bonded to 3 O, and to F of the species", "atoms_like_it_with_itself": 1, "bond_lengths_ang": {"O": [1.79, 1.85, 1.88], "species F": [1.83]}, "height_over_the_clean_face's_outermost_heavy_atom_ang": -1.1, "binding_energy_eV": {"r²SCAN": 1124.04, "HSE06": 1124.23, "PBEsol": 1123.76}, "shifts": [{"from": "the substrate's own line", "eV": {"r²SCAN": 1.03, "HSE06": 1.07, "PBEsol": 1.01}, "initial-state_part_in_r²SCAN_eV": 0.46, "final-state_part_in_r²SCAN_eV": 0.57}], "in_r²SCAN": {"bader_charge_without_and_with_the_hole_e": [1.99, 2.4], "correction_for_the_hole's_images_already_included_eV": 2.68}}], "agreement_of_the_functionals": {"shifts_whose_sign_they_agree_on": 7, "shifts_whose_sign_they_disagree_on": 0, "their_mean_span": "0.14 eV, or 7% of the shifts' mean size"}, "clean_face's_top_atoms'_binding_energies_in_r²SCAN_eV": ["Ga bonded to 4 O, 2.5 Å deep: 1122.68", "Ga bonded to 4 O, 1.2 Å deep: 1123.17", "Zn bonded to 3 O, 3.0 Å deep: 1027.48", "Zn bonded to 3 O, 1.9 Å deep: 1028.13", "O bonded to Ga and In, 0.0 Å deep: 535.19", "O bonded to 2 Ga and Zn, 3.1 Å deep: 536.43", "O bonded to Zn and 2 Ga, 0.9 Å deep: 537.14", "O bonded to Ga, Zn and In, 2.0 Å deep: 536.06", "O bonded to Ga, Zn and In, 2.1 Å deep: 536.50", "O bonded to 3 Ga, 2.8 Å deep: 535.98", "O bonded to 3 Ga, 1.5 Å deep: 537.15", "O bonded to 2 Ga, 0.4 Å deep: 535.70"], "structure": {"about": "In Å, with z along the outward normal. The atoms with lines are numbered, and the rest of the species and the slab's nearest atoms follow.", "cell_ang": [[10.829, 0.0, 0.0], [0.318, 10.751, 0.0], [0.0, 0.0, 24.0]], "atoms": ["Mo1 0.00 0.00 0.00", "F2 0.14 -2.18 -0.66", "F3 0.79 1.69 -0.63", "F4 1.59 -0.45 0.81", "Zn5 1.60 1.59 -2.65", "O6 -1.22 -0.03 -1.28", "Ga7 0.95 -2.55 -2.26", "F 1.27 -0.30 -1.59", "F -0.90 -1.05 1.19", "F -0.67 1.29 1.11", "O 0.13 -1.61 -3.55", "O 2.78 -2.53 -2.08", "O 1.13 -4.39 -2.59", "Ga -0.91 -0.13 -3.14", "O 1.99 3.41 -3.03", "O -0.12 1.41 -3.55", "O 2.91 0.32 -3.61", "Ga 3.03 -4.35 -2.31", "Zn 3.89 -1.20 -2.64", "Ga 2.39 0.05 -5.37", "O -2.11 -0.74 -4.37", "In 3.19 3.52 -4.80", "Ga 0.52 -5.94 -3.37", "O 2.48 1.81 -5.94", "Zn 4.90 1.13 -3.44", "Ga -0.76 -1.78 -5.32", "O 4.81 2.97 -3.49"]}, "run_times": ["the ground state of a slab in VASP, in PBEsol and then r²SCAN and then HSE06, with its answer to a field (100 atoms): 1,936 s on 16 vCPUs (AMD EPYC).", "a core hole of a slab in VASP, in PBEsol and then r²SCAN and then HSE06, 7 runs (100 atoms): 821 to 1,835 s each on 16 vCPUs (AMD EPYC, Intel Xeon).", "a core hole of a slab in VASP, in r²SCAN and then HSE06, 2 runs (100 atoms): 1,948 to 2,176 s each on 16 vCPUs (AMD EPYC)."]}